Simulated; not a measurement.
{"formula": "Hg2NbF6", "space_group": "P-31m", "property": "Bader charges", "method": {"name": "r²SCAN+rVV10, with Bader's analysis of the density", "program": "our DFT code", "known_error": "In our tests on over 100 crystals, our DFT code's and VASP's mean charges of an element differed by 0.01 e in the median, and by about 0.3 e at most, in perchlorates, where our DFT code's match a calculation with all the electrons."}, "notes": ["A Bader charge is not an oxidation state: in a salt it's usually smaller, and in an alloy it also counts how the atoms share the space.", "Our own script averages the atoms' charges, and gives any maximum of the density on a bond between two like atoms of a non-metal or metalloid to those atoms.", "Electrons between the atoms, as in an electride, count as an atom's unless the density has a maximum there.", "The values leave out spin–orbit coupling."], "structure": {"cell": {"a": 4.903, "c": 6.964}, "sites": [["Hg", "2c", "1/3", "2/3", 0], ["Nb", "1b", 0, 0, 0.5], ["F", "6k", 0.313, 0, 0.3379]], "relaxed_in": "r²SCAN+rVV10", "starting_structure": "a calculated one from the Alexandria database"}, "values": {"mean_charges_e": {"Hg": 0.47, "Nb": 3.16, "F": -0.68}, "mean_basin_volumes_Å3": {"Hg": 26.4, "Nb": 8.5, "F": 14.0}}, "ground_state": {"method": "r²SCAN+rVV10", "program": "our DFT code", "energy_above_hull_meV_per_atom": 25, "magnetic_order": "none"}, "notes_on_the_results": {"notes": ["The remaining notes are on the crystal's structure and ground state.", "The crystal lies 25 meV per atom above another structure of this formula, one from our own calculations in space group C2/m."]}, "run_times": {"this_property": ["Our DFT code, r²SCAN+rVV10 single point with Bader charges (9 atoms, 700 k-points): 10 s on 4 vCPUs (AMD EPYC)."]}}